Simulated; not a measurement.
{"formula": "Sm2O3", "space_group": "P-3m1", "property": "band gap under pressure", "method": {"name": "r²SCAN, from cells of slightly less and more volume with the shape and atoms relaxed, at 0 K", "program": "our DFT code", "known_error": "In our tests of r²SCAN on nine mostly stiff crystals without moments, the gap's dE/d ln V was on average 1.0 eV from the measured one and its dE/dP 7 meV per GPa, though a soft crystal's error per GPa can be many times that; none of those tests used our PAW files with 4f in the core."}, "notes": ["With 4f held in the core, the band edges are those of the other electrons, and the real crystal may have a 4f level between them.", "The remaining notes are on the crystal's structure and ground state.", "A real form can lie above another if it is made at high pressure or temperature. DFT can also misrank two forms, as r²SCAN puts rutile above anatase, and hcp Co above bcc.", "Sm is calculated as trivalent, with its 4f electrons held in the core, so their moment and levels are left out. Its PAW file is pslibrary's, regenerated with an added f projector that was set by agreement with VASP.", "Sm's empty 4f level may really lie below the conduction band, and narrow the gap.", "The gap in r²SCAN is usually too narrow, unless a real 4f level lies inside it."], "caution": "Some of these results are doubtful; see the notes after them.", "structure": {"cell": {"a": 3.777, "c": 5.941}, "sites": [["Sm", "2d", "1/3", "2/3", 0.2483], ["O", "1a", 0, 0, 0], ["O", "2d", "1/3", "2/3", 0.6456]], "relaxed_in": "r²SCAN", "starting_structure": "a calculated one from the Materials Project"}, "values": {"gap_slope_with_pressure_meV_per_GPa": 12.5, "gap_slope_with_log_volume_eV": -1.73, "least_direct_gap_slope_with_log_volume_eV": -0.15, "hydrostatic_bulk_modulus_GPa": 138}, "measured": ["Measured on Sm2O3 (C2/m): bulk modulus 153 GPa (powder, pressure-volume equation of state)."], "ground_state": {"method": "r²SCAN", "program": "our DFT code", "energy_above_hull_meV_per_atom": 18, "band_gap_eV": 4.39, "magnetic_order_without_4f_moments": "none"}, "notes_on_the_results": {"notes": ["With 2% less and more volume (steps of 0.02 in ln V), and the shape and atoms relaxed, the pressure changes by +2.88 and −2.66 GPa, which is a bulk modulus of 138 GPa. Each 1% of volume changes a by 0.21% and c by 0.58%.", "The r²SCAN gap changes by +33 meV when squeezed and by −36 meV when stretched, so dE/d ln V is −1.73 eV and dE/dP is 12.5 meV per GPa.", "The least direct gap changes by +2 meV when squeezed and by −4 meV when stretched, so its dE/d ln V is −0.15 eV and its dE/dP is 1.1 meV per GPa.", "A slope of under 1 eV in the volume is within the method's error, so even its sign is unsure.", "The remaining notes are on the crystal's structure and ground state.", "The crystal lies 18 meV per atom above another structure of this formula, a measured one (COD 1537836) in space group Ia-3."]}, "run_times": {"this_property": ["Our DFT code, r²SCAN relaxation in a fixed cell, 5 runs (5 atoms, 700 k-points): from 9 s (1 step) to 14 s (4 steps) on 4 vCPUs (AMD EPYC), summing to 58 s.", "Our DFT code, r²SCAN single point with band energies, 3 runs (5 atoms, 144 k-points, bands at 40 k-points): 6 s each on 4 vCPUs (AMD EPYC), summing to 18 s.", "Together these used 5.1 vCPU-minutes."]}}